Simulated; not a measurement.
{"capacitor": "A film of polar (Pca2₁) Hf₀.₅Zr₀.₅O₂ (001), 8 cation planes thick, at the polar bulk's lattice, between Nb(110) electrodes", "model": "It's a periodic stack at 0 K, which starts as one domain with abrupt, coherent interfaces, though the search may move their outermost anions. One slab of the electrode joins the film's top to the next image's bottom, which shorts the capacitor. The cell's area is 79.2 Å², each plane has 6 of the film's cations, and the electrodes are strained onto it. The alloy is one ordered arrangement, with the same composition in every layer, so its gap can differ from a random alloy's. Unless a change is named, the film starts stoichiometric, with each face ending in half of a plane of O, one for each outermost cation. Polarisation is counted from the cubic fluorite's, with every O kept between its two planes of cations.", "method": "Plane-wave PAW DFT in VASP 6.6.1 at 520 eV, with 2 irreducible k-points, Gaussian smearing of 0.15 eV and no spin. For each face the learned potential PET-MAD proposed structures, from a basin-hopping search of the registry and the outermost atoms' places, at one orientation of the electrode. Where it found several low ones, they were ranked by three DFT steps each, in a film of 6 cation planes whose middle was held as in the bulk. The whole stack's atoms and its third cell vector were then relaxed in r²SCAN+rVV10, with PET-MAD proposing the steps. Every other method is a single point on that structure. A barrier is the distance from the Fermi level to the film's band edge, extrapolated to its outermost cations along the straight line of the electrostatic potential at its middle's atoms, whose slope is the field. In a polar (001) fluorite that line is fitted with a tail from each face, which falls to 31% a plane, so its field is the one that the middle would have without the faces' distortions. r²SCAN+rVV10's edges are those of a crystal that repeats the film's middle, on a Γ-centred mesh and without spin–orbit coupling. Each other method's edges are those, moved by its difference from r²SCAN+rVV10 in the bulk. r²SCAN+rVV10, PBEsol, LDA and RPBE, whose gaps are too small, are each self-consistent in the whole stack, as is TASK, whose gap is wider. The values with HSE06's edges keep r²SCAN+rVV10's potential and Fermi level in the stack. The polarisation is the Berry phase of the crystal that repeats the middle, and the displacement field adds the electrons' response to the film's field, by PBEsol's optical permittivity. A layer's offset is null where it lacks a fifth or more of the bulk's anions. A contact is a pair within 1.2 times the sum of its covalent radii, and isn't a bond where anions lie between two metals.", "known_errors": "These ideal interfaces miss our marks against measured ones, which are rough, oxidised and full of defects. Our 52 barriers with HSE06's edges are a mean of 0.6 eV (28%) off, counting three that we couldn't calculate as wholly wrong, and their changes between electrodes 0.47 eV (94%), with 71% of signs right. In GaN the Fermi level always came out too near the valence band, by up to 1.2 eV. In our own tests, HSE06 in the whole stack differed from its edges alone by a mean of 0.15 eV, and by up to 0.7 (25%). An electrode twice as thick moved two stacks' barriers by up to 0.07 eV (3%), and Quantum ESPRESSO matched VASP's PBEsol barriers to a mean of 0.01 eV (under 1%). The barriers' changes on switching also miss our mark. Eight are a mean of 0.7 eV (130%) from measured ones, which is worse than guessing no change. SrRuO₃'s screening length on BaTiO₃ is 2.1 and 3.4 times two measured ones. An electrode twice as thick moved two stacks' changes by 0.05 eV (14 and 10%). Faces of nearly the same energy can have very different barriers, and the search can miss a lower one. Between HfO₂, Hf₀.₅Zr₀.₅O₂ and ZrO₂ on one electrode, beyond the usual shift between those films, 30% of the barriers differed by over 0.25 eV (14% of their mean), and the worst by 2.5 eV, which can reverse the change on switching. So such a difference may come from the face that was found, and not from the film or electrode.", "numerical_checks": "The relaxation took 8 DFT points, and left a largest force of 0.019 eV/Å. With the faces' tails fitted, r²SCAN+rVV10's voltage across the film, as the top's barrier less the bottom's, is -0.06 V, where a plain line gives -0.23. A single point with spin ended with no moment over 0.05 µB. A finer k-mesh moves PBEsol's barriers by up to 0.016 eV (0.4% of its gap), and the voltage across the film from -0.019 to -0.037 V.", "the_film's_bulk": {"lattice": "stress-free", "atoms_in_its_cell": 12, "that_cell's_r²SCAN+rVV10_edges_A": [5.245, 5.035, 5.057], "angles_deg": [90.0, 90.0, 90.0], "gaps_eV": {"r²SCAN+rVV10": 4.59, "PBEsol": 4.03, "LDA": 3.97, "RPBE": 4.14, "TASK": 5.33, "HSE06": 5.75}, "the_polar_phase's_r²SCAN+rVV10_polarisation_across_the_film_uC_per_cm2": 54.7, "its_PBEsol_optical_permittivity": 5.22}, "the_electrodes": {"crystal": "bcc Nb", "face": "Nb(110)", "r²SCAN+rVV10_bulk_a_b_c_A": [3.295, 3.295, 3.295], "principal_strains_to_fit_the_film_percent": [-2.3, -4.0], "atomic_planes": 5, "atoms_in_its_first_plane": {"Nb": 11}}, "on_switching": {"about": "The downward state is the upward one inverted. Each polarity has its own lowest interfaces, so these include any change in their bonding or registry, which a real electrode may not follow. The effective screening length is ε₀ times the barrier's change over the displacement field's, and is negative where that bonding outweighs the imperfect screening.", "either_electrode": {"electron_barrier_with_the_polarisation_pointing_away_less_towards_it_eV": {"r²SCAN+rVV10": 0.06, "PBEsol": 0.02, "LDA": 0.01, "RPBE": 0.02, "TASK": 0.1, "the_methods_agree_in_sign": "too close to tell", "PBEsol_on_a_finer_k-mesh": 0.04}, "r²SCAN+rVV10_effective_screening_length_A": 0.005}}, "polarised_upwards": {"outcome": "It stays polar, with 98% of the bulk's polarisation across its middle.", "between_the_outermost_cation_planes_A": 17.53, "barriers_at_the_bottom_and_top_eV": {"HSE06's edges on r²SCAN+rVV10's line-up": {"for_electrons": [1.49, 1.43], "for_holes": [4.3, 4.36]}, "r²SCAN+rVV10": {"for_electrons": [1.07, 1.01], "for_holes": [3.56, 3.62]}, "PBEsol": {"for_electrons": [0.87, 0.85], "for_holes": [3.19, 3.21]}, "LDA": {"for_electrons": [0.82, 0.81], "for_holes": [3.19, 3.2]}, "RPBE": {"for_electrons": [0.92, 0.89], "for_holes": [3.26, 3.28]}, "TASK": {"for_electrons": [1.33, 1.23], "for_holes": [4.03, 4.13]}, "PBEsol_on_a_finer_k-mesh": {"for_electrons": [0.88, 0.85], "for_holes": [3.18, 3.21]}}, "upward_field_in_the_film_MV_per_cm": {"r²SCAN+rVV10": -0.3, "PBEsol": -0.1, "LDA": -0.1, "RPBE": -0.1, "TASK": -0.6}, "r²SCAN+rVV10_in_the_middle": {"upward_polarisation_of_its_structure_at_no_field_uC_per_cm2": 53.7, "upward_displacement_field_uC_per_cm2": 53.5, "strain_across_the_film_percent": -0.1}, "r²SCAN+rVV10_cation_planes_from_the_bottom": {"height_A": [0.0, 2.5, 5.04, 7.57, 10.1, 12.62, 15.15, 17.53], "cations'_offset_above_their_layer's_anions_A": [null, 0.27, 0.28, 0.29, 0.29, 0.29, 0.3, null], "that_offset_in_the_bulk_A": [0.29, 0.29, 0.29, 0.29, 0.29, 0.29, 0.29, 0.29], "states_at_the_Fermi_level_per_eV_and_cation": [0.14, 0.0082, 0.00074, 9e-05, 0.00016, 0.002, 0.018, 0.24], "cations'_mean_Bader_charge_e": [2.35, 2.67, 2.67, 2.67, 2.67, 2.67, 2.66, 2.16]}, "r²SCAN+rVV10_interfaces": {"bottom": {"outermost_cations_to_the_electrode's_first_plane_A": 2.86, "that_plane's_buckling_A": 0.19, "outermost_non-metals'_heights_beyond_those_cations_A": {"O": [1.3, 1.33, 1.34, 1.4, 1.57, 1.64]}, "contacts_from_the_film_to_the_electrode": [{"pair": "O–Nb", "per_nm2": 22.7, "shortest_and_mean_A": [2.11, 2.24]}, {"pair": "Zr–Nb", "per_nm2": 15.1, "shortest_and_mean_A": [2.9, 3.57]}, {"pair": "Hf–Nb", "per_nm2": 11.4, "shortest_and_mean_A": [3.1, 3.33]}], "Bader_charge_of_the_electrode's_nearer_half_e_per_nm2": 4.71, "outermost_non-metals'_mean_Bader_charges_e": {"O": -1.36}, "search": "PET-MAD relaxed 192 structures, and DFT tried 4. In J/m² over the chosen one they had 0.00, 0.04, 0.06, 0.04 in r²SCAN+rVV10, roughly, and 0.00, 0.00, 0.03, 0.05 on PET-MAD."}, "top": {"outermost_cations_to_the_electrode's_first_plane_A": 2.61, "that_plane's_buckling_A": 0.61, "outermost_non-metals'_heights_beyond_those_cations_A": {"O": [0.12, 0.15, 0.84, 0.91, 1.06, 1.08]}, "contacts_from_the_film_to_the_electrode": [{"pair": "O–Nb", "per_nm2": 15.1, "shortest_and_mean_A": [2.09, 2.27]}, {"pair": "Zr–Nb", "per_nm2": 16.4, "shortest_and_mean_A": [2.84, 3.27]}, {"pair": "Hf–Nb", "per_nm2": 15.1, "shortest_and_mean_A": [2.97, 3.4]}], "the_film_is_reconstructed_here": "Its atoms under the outermost cations lie up to 0.6 Å from the bulk's sites.", "Bader_charge_of_the_electrode's_nearer_half_e_per_nm2": 2.01, "outermost_non-metals'_mean_Bader_charges_e": {"O": -1.36}, "search": "PET-MAD relaxed 192 structures, and DFT tried 4. In J/m² over the chosen one they had 0.05, 0.13, 0.00, 0.00 in r²SCAN+rVV10, roughly, and -0.07, -0.03, 0.00, 0.00 on PET-MAD."}}, "r²SCAN+rVV10_structure": {"formula": "O96Hf24Zr24Nb55", "cell_A": [[5.245, 0.0, 0.0], [0.005, 15.105, 0.0], [0.588, -3.084, 32.726]], "only_these_atoms_are_printed": "those from 0.7 Å inside the outermost cations' planes to 3.7 Å outside", "atoms_x_y_z_A": "Nb 3.15 7.33 -2.95; Nb 0.62 5.91 -2.94; Nb 2.15 12.86 -2.92; Nb 4.46 14.14 -2.88; Nb 0.32 8.77 -2.87; Nb 3.83 1.68 -2.86; Nb 5.07 11.46 -2.85; Nb 3.30 4.48 -2.85; Nb 1.54 0.42 -2.82; Nb 0.86 3.05 -2.81; Nb 2.75 10.17 -2.76; O 1.42 7.37 -1.64; O 4.19 5.98 -1.57; O 0.85 13.82 -1.40; O 3.75 8.72 -1.34; O 1.51 4.50 -1.33; O 4.23 3.26 -1.30; Zr 2.48 2.64 -0.04; Zr 2.37 12.64 -0.03; Hf 5.10 0.00 -0.01; Hf 4.96 10.03 -0.01; Hf 5.07 4.93 0.00; Zr 2.49 7.57 0.08; O 0.66 11.67 0.68; O 3.30 10.99 0.70; Hf 5.08 2.23 17.39; Hf 0.07 12.76 17.44; Hf 5.06 7.39 17.45; Zr 2.44 5.12 17.56; Zr 2.65 10.22 17.63; O 2.08 12.22 17.65; O 4.68 10.88 17.68; Zr 2.66 14.82 17.69; O 1.57 1.45 18.37; O 4.41 0.58 18.44; O 4.24 5.71 18.58; O 1.55 6.90 18.61; Nb 4.97 10.96 19.82; Nb 2.13 12.49 19.84; Nb 4.47 13.84 20.09; Nb 3.23 7.02 20.11; Nb 1.25 2.88 20.11; Nb 0.74 5.52 20.14; Nb 0.49 8.31 20.19; Nb 3.64 4.20 20.21; Nb 3.97 1.50 20.27; Nb 1.55 0.14 20.28; Nb 2.73 9.77 20.43"}}, "run_times": ["r²SCAN+rVV10 relaxation of the film's bulk crystal in VASP (12 atoms): 974 s on 32 vCPUs (AMD EPYC).", "r²SCAN+rVV10, PBEsol, LDA, RPBE, TASK band edges of the film's bulk crystal in VASP (12 atoms): 110 s on 32 vCPUs (AMD EPYC).", "HSE06 band edges of the film's bulk crystal in VASP (12 atoms): 2,856 s on 32 vCPUs (AMD EPYC).", "r²SCAN+rVV10 Berry phases and PBEsol optical permittivity of the film's bulk crystal in VASP (12 atoms): 1,084 s on 32 vCPUs (AMD EPYC).", "r²SCAN+rVV10 relaxation of an electrode's bulk crystal in VASP (2 atoms): 360 s on 16 vCPUs (AMD EPYC).", "search for an interface's structure with the learned potential PET-MAD, 2 runs (127 atoms): 538 to 654 s each on 32 vCPUs (Intel Xeon).", "first relaxation of a capacitor with the learned potential PET-MAD, 8 runs (163 to 199 atoms): 22 to 30 s each on 8 vCPUs (AMD EPYC).", "r²SCAN+rVV10 relaxation of a capacitor in VASP, with steps from PET-MAD, 8 runs (163 to 199 atoms): 2,622 to 6,017 s each on 32 vCPUs (AMD EPYC, Intel Xeon).", "r²SCAN+rVV10 single point of a capacitor in VASP, with Bader charges by critic2 (199 atoms): 1,834 s on 32 vCPUs (AMD EPYC).", "PBEsol, LDA, RPBE single points of a capacitor in VASP (199 atoms): 1,828 s on 32 vCPUs (AMD EPYC).", "PBEsol single point of a capacitor in VASP (199 atoms): 1,970 s on 32 vCPUs (Intel Xeon).", "r²SCAN+rVV10 single point of a capacitor with spin in VASP (199 atoms): 3,321 s on 32 vCPUs (AMD EPYC).", "TASK single point of a capacitor in VASP (199 atoms): 1,327 s on 32 vCPUs (AMD EPYC).", "r²SCAN+rVV10 band edges and Berry phase of a crystal that repeats the film's middle in VASP (12 atoms): 67 s on 32 vCPUs (AMD EPYC)."]}